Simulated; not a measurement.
{"series": "The Zr adatom on Zr4Al3 (space group P6/mmm)", "what_changes": "the face", "about": "These values are gathered from the members' own records, and the series may have further members that aren't given here. A pair of members is compared in the methods that have both. The methods disagree on it if two put it in opposite orders, each by more than any stated margin, and it's otherwise too close to tell if one is within that margin. Signs are counted likewise. A percentage is null where the mean size is within the margin. Agreement between methods doesn't show that they're right.", "quantities": [{"quantity": "its migration barrier in the easiest direction, in eV", "methods_and_checks": ["Plane-wave DFT, on the structures of each member's meta-GGA, which began from a learned potential's search. PBEsol and RPBE are single points. A migration barrier is the highest saddle of the lowest route found on which the defect advances without end, over the lowest form that has the same atoms, which needn't lie on that route. The faces are bare and relaxed, and are ideal cuts unless a note says otherwise. A plane's energy here is the mean of an ideal cut's two sides, so a single face of another plane can be lower. This method missed its lab check. The main method differed from 11 measured barriers of a metal's own adatom, on faces of Al, Cu, Ir, Rh and W, by 22% on average (9 too high), and gave no value for 1 more. Our limit for passing is 20%. Vacancies, formation energies and compounds' faces are unchecked."], "members": [{"member": "(0001)"}, {"member": "(10-10)"}, {"member": "(10-11)"}]}, {"quantity": "its activation energy in the easiest direction, with its effective formation from the bulk at the exact composition, in eV", "methods_and_checks": ["Plane-wave DFT, on the structures of each member's meta-GGA, which began from a learned potential's search. PBEsol and RPBE are single points. A migration barrier is the highest saddle of the lowest route found on which the defect advances without end, over the lowest form that has the same atoms, which needn't lie on that route. The faces are bare and relaxed, and are ideal cuts unless a note says otherwise. A plane's energy here is the mean of an ideal cut's two sides, so a single face of another plane can be lower. This method missed its lab check. The main method differed from 11 measured barriers of a metal's own adatom, on faces of Al, Cu, Ir, Rh and W, by 22% on average (9 too high), and gave no value for 1 more. Our limit for passing is 20%. Vacancies, formation energies and compounds' faces are unchecked."], "members": [{"member": "(0001)"}, {"member": "(10-10)"}, {"member": "(10-11)"}]}]}